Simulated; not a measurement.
{"property": "capture of carriers at a defect's level", "host": "silicon", "formula": "Si", "space_group": "Fd-3m", "defect": "an interstitial Zr", "symbol": "Zr_i", "level": "(+2/+1)", "series": ["Capture at the levels of Zr_i in silicon", "Capture at the (+2/+1) level of Zr_i in silicon, alone and with a neighbouring defect", "Capture at the (+2/+1) level of interstitials in silicon", "Capture at the (+2/+1) level of interstitial Zr, in several hosts"], "method": "Every value is calculated by DFT, and not measured, in our plane-wave PAW DFT code. Each is under its method's name: the screened hybrid HSE06; DD-r²SCAN, which is r²SCAN with a share of 1/ε∞ = 0.089 of unscreened exact exchange; the middle-range hybrid HISS; or plain r²SCAN, whose gap is too narrow. The cell has 216 sites, on r²SCAN's lattice, with a shifted 2×2×2 k-mesh and smooth cutoffs centred on 300 eV (HSE06, DD-r²SCAN, HISS and r²SCAN). Each charge's start came from a search of many sites, shapes and spins in r²SCAN and HSE06. HSE06 relaxed those starts. To find two states that a downhill path joins, one charge's structure is then given the other charge and relaxed. Each method relaxed both states at those spins, and followed each along the line through the minima, with closed shells kept unpolarised. Lower electronic states were searched for at both minima's structures, and not at the other points. The points take a looser SCF tolerance than the default, which moved a test's energy by under 0.2 meV. Where the carrier leaves its orbital on the defect, the difference of the two curves is extended as a straight line. Levels have Kumagai and Oba's correction (Phys. Rev. B 89, 195205), and count from that method's own band edges. Cross-sections follow Alkauskas, Yan and Van de Walle (Phys. Rev. B 90, 075202), on each method's anharmonic curves. All take HSE06's electron–phonon coupling with the bands within 26 meV of the edge, uncorrected for the cell's charge, and a point charge's Sommerfeld factor at HSE06's harmonic mean mass. That analysis is by our own code. There is no spin–orbit coupling, dispersion term, vibrational entropy or narrowing of the gap by vibrations.", "lab_check": {"result": "This kind missed most of the marks that were set before it was compared with measurements. Only its levels passed. The figures are HSE06's, mostly for Si, Ge and GaN, and no gate oxide or silicon nitride was checked.", "levels": "Passed in HSE06 and DD-r²SCAN, and missed in the other two. 55 of 57 were found, and missed by 0.13 eV on average (10% of the gap), and by up to 0.67. DD-r²SCAN's missed by 0.13, HISS's by 0.18 and r²SCAN's by 0.28. Differences within a host missed by 0.14 eV, which is 90% of their mean size, though those over 0.2 eV had the right sign in 93% of pairs. The only three in oxides (Ga₂O₃ and ZnO) were all about 0.4 eV too shallow (34 to 71% of their depth). HSE06's gaps of GaN and AlN are 8% too narrow, and the other hybrids' 5 to 16% too wide. Oxides' gaps may be further off.", "relaxation_energies": "Missed. 20 were too large by 0.17 eV on average (53% of the measured mean), as an offset and not a factor, and the other hybrids' were larger still. In GaN about 0.07 eV of that comes from how the measured ones are defined. Changes within a host were good to 28%, and those over 0.1 eV had the right sign in 96% of pairs. Ten phonon energies were 37% too low, largely as they leave out the ions beyond the cell.", "light": "Missed. All 16 energies were too low, by 0.45 eV on average (17%; DD-r²SCAN's missed by 12% and HISS's by 11%) and by up to 1.3 in ZnO, though changes over 0.2 eV within a host all had the right sign. Ten widths in GaN were within 11% on average, but their order was unreliable.", "cross_sections": "Missed badly. 30 of 44 got a value. The 16 that release under three times their relaxation energy were off by a median factor of 10, and by up to 10⁵. The other 14 were off by a median factor of about 6,000, and by up to 10¹⁰ or more, nearly all too low, as were all 7 at attractive centres.", "barriers": "Missed. The cross-sections' own had a value for only 11, which missed by 0.02 eV on average, or as much as their size. Of the 16 classical barriers on the curves, 8 were under 0.1 eV, and the rest were 0.12 to 2.3 eV. So a high barrier or a small cross-section here doesn't show that the real capture is slow."}, "known_error": "A random sample, of 69 levels of 25 defects, was repeated in HSE06 in a cell about twice as large, at one k-point. In gaps over 2 eV the levels moved by 0.3% of the gap on average, the relaxation energies by 1.5% of their mean and the barriers by 5% of theirs. In narrower gaps those were 1.3%, 7% and 27%, the last mostly in a few cases. Cross-sections typically moved under twofold, but at worst by over 10⁵ (in Ge). By the later, fuller set of those repeats, about one in nine distances between the minima, and one in seven Huang–Rhys factors, moved by 10% or more. Searching 26 crossings in all coordinates changed their barriers by about 20% of their mean, and lowered 5 by over 0.1 eV. In a small cell, VASP's HSE06 repeated 172 sums of the two relaxation energies to 0.3% of their mean in the wider gaps, and to 0.5% in the narrower. In one more it ended in another electronic state, and was 55% higher. A barrier that rests on an extended curve is rough. Searching 47 defects again, with three times the random moves, found a state that was over 0.1 eV lower at 5 of their 154 stable charges (3%), all in oxides.", "definitions": "Q is the mass-weighted distance along the straight line from the higher charge's minimum (x = 0) to the lower's (x = 1). A charge's relaxation energy is its energy at the other's structure above its own minimum. Its phonon energy is from the cell's curvature along Q about that minimum, and its Huang–Rhys factor counts the phonons in its relaxation. A barrier on the curves is the least classical energy at which the two states meet, with the carrier at its band's edge. Tunnelling or a crossing off the line can make a real activation energy far lower, and a repulsive centre's field adds to it. Marcus's is (released − λ)²/4λ, for the mean relaxation energy λ, where the two are within twofold. A capture is inverted if it releases more than the final charge's relaxation energy. Light's energies are vertical ones, between the level and that band's edge. They're given where they lie in the gap and both charges keep the carrier on the defect, and don't show that it glows. A width is at half height, for a Gaussian. It takes one vibration along the line for all those in the cell, and so is narrower than they would give wherever soft and stiff ones both take part. A cross-section is for direct capture by many phonons alone, into one final structure, and is the coefficient over √(3kT/m), with the density-of-states mass. It leaves out capture through excited or hydrogen-like states, other vibrations, Auger capture and light, so a real one can be far larger. The carrier is taken to be in its band, though many oxides trap holes by themselves. A host's atom between the sites, with an empty site beside it, has sometimes just swung aside by about 1 Å, with its bonds whole. A small v is a vacancy.", "notes_with_values_in_HSE06_unless_they_name_another_method": ["Some of these results are doubtful; see the notes after them."], "band_gap_eV": {"HSE06": 1.14, "DD-r²SCAN": 1.15, "HISS": 1.42, "r²SCAN": 0.77}, "level_above_valence_band_eV": {"HSE06": 0.27, "DD-r²SCAN": 0.22, "HISS": 0.45, "r²SCAN": 0.03}, "distance_between_the_minima_u½Å": {"HSE06": 0.92, "DD-r²SCAN": 0.93, "HISS": 0.93, "r²SCAN": 0.89}, "longest_move_of_an_atom_Å": {"HSE06": 0.06, "DD-r²SCAN": 0.06, "HISS": 0.06, "r²SCAN": 0.06}, "states": [{"charge": 2, "net_spin_μB": 2, "structure_in_HSE06": "One Zr lies between the sites, with 10 Si at 2.53 to 2.85 Å.", "relaxation_energy_eV": {"HSE06": 0.08, "DD-r²SCAN": 0.08, "HISS": 0.08, "r²SCAN": 0.07}, "phonon_energy_meV": {"HSE06": 27, "DD-r²SCAN": 26, "HISS": 28, "r²SCAN": 26}, "Huang_Rhys_factor": {"HSE06": 2.8, "DD-r²SCAN": 2.9, "HISS": 3.0, "r²SCAN": 2.6}}, {"charge": 1, "net_spin_μB": 3, "structure_in_HSE06": "One Zr lies between the sites, with 10 Si at 2.52 to 2.81 Å.", "relaxation_energy_eV": {"HSE06": 0.07, "DD-r²SCAN": 0.08, "HISS": 0.08, "r²SCAN": 0.07}, "phonon_energy_meV": {"HSE06": 28, "DD-r²SCAN": 28, "HISS": 29, "r²SCAN": 27}, "Huang_Rhys_factor": {"HSE06": 2.7, "DD-r²SCAN": 2.7, "HISS": 2.8, "r²SCAN": 2.4}}], "electron_capture": {"reaction": "Zr_i(+2) + e⁻ → Zr_i(+1)", "centre": "attractive", "energy_released_eV": {"HSE06": 0.87, "DD-r²SCAN": 0.93, "HISS": 0.96, "r²SCAN": 0.74}, "barrier_rests_on_an_extended_curve_in": "HSE06, DD-r²SCAN, HISS and r²SCAN", "barrier_on_the_curves_eV": {"HSE06": "over 2.5", "DD-r²SCAN": "over 2.5", "HISS": "over 2.5", "r²SCAN": "over 2.5"}, "Marcus's_barrier_eV": {"HSE06": 2.14, "DD-r²SCAN": 2.39, "HISS": 2.39, "r²SCAN": 1.72}, "emitted_light_eV": {"HSE06": 0.8, "DD-r²SCAN": 0.85, "HISS": 0.88, "r²SCAN": 0.68}, "its_width_at_0_K_eV": {"HSE06": 0.1, "DD-r²SCAN": 0.1, "HISS": 0.11, "r²SCAN": 0.1}, "absorbed_light_that_frees_the_carrier_eV": {"HSE06": 0.95, "DD-r²SCAN": 1.0, "HISS": 1.05}, "doubts_on_the_cross_section": "In HSE06 the capture releases over three times its relaxation energy, where one vibration gives far too little, and other routes usually take over. An attractive centre often captures much faster through its hydrogen-like states.", "direct_multiphonon_cross_section_at_300_K_cm²": {"HSE06": "under 1e-24", "DD-r²SCAN": "under 1e-24", "HISS": "under 1e-24", "r²SCAN": "under 1e-24"}, "in_HSE06": {"coupling_eV_per_u½Å": 0.031, "coupling_taken_at": "Zr_i(+1)", "Sommerfeld_factor_at_300_K": 15.0}}, "hole_capture": {"reaction": "Zr_i(+1) + h⁺ → Zr_i(+2)", "centre": "repulsive", "energy_released_eV": {"HSE06": 0.27, "DD-r²SCAN": 0.22, "HISS": 0.45, "r²SCAN": 0.03}, "barrier_rests_on_an_extended_curve_in": "HSE06, DD-r²SCAN and HISS", "barrier_on_the_curves_eV": {"HSE06": 0.13, "DD-r²SCAN": 0.07, "HISS": 0.47, "r²SCAN": 0.01}, "Marcus's_barrier_eV": {"HSE06": 0.13, "DD-r²SCAN": 0.07, "HISS": 0.43, "r²SCAN": 0.01}, "emitted_light_eV": {"HSE06": 0.19, "DD-r²SCAN": 0.15, "HISS": 0.37}, "its_width_at_0_K_eV": {"HSE06": 0.11, "DD-r²SCAN": 0.11, "HISS": 0.12}, "absorbed_light_that_frees_the_carrier_eV": {"HSE06": 0.34, "DD-r²SCAN": 0.3, "HISS": 0.53, "r²SCAN": 0.1}, "doubts_on_the_cross_section": "In HSE06 the capture releases over three times its relaxation energy, where one vibration gives far too little, and other routes usually take over.", "direct_multiphonon_cross_section_at_300_K_cm²": {"HSE06": 1.3e-18, "DD-r²SCAN": 4.3e-18, "HISS": 2.7e-21, "r²SCAN": 6.1e-18}, "its_range_among_the_hybrids_in_decades": 3.2, "in_HSE06": {"coupling_eV_per_u½Å": 0.0047, "coupling_taken_at": "Zr_i(+2)", "Sommerfeld_factor_at_300_K": 0.042, "coefficient_at_300_K_cm³_per_s": 2.1e-11, "cross_section_cm²": {"150 K": 1.9e-19, "450 K": 3.9e-18}, "its_activation_energy_near_300_K_eV": 0.07}}, "agreement_between_methods": {"the_level_lies": {"in the gap's lower half": "HSE06, DD-r²SCAN, HISS and r²SCAN"}, "the_lower_barrier_on_the_curves_is": {"the hole's": "HSE06, DD-r²SCAN, HISS and r²SCAN"}, "the_electron's_capture_is": {"inverted": "HSE06, DD-r²SCAN, HISS and r²SCAN"}, "the_hole's_capture_is": {"inverted": "HSE06, DD-r²SCAN and HISS", "not inverted": "r²SCAN"}, "range_of_λ_among_the_hybrids_as_percent_of_its_mean": 9}, "atoms_in_HSE06": {"orbital_that_takes_the_carrier": "By Löwdin's projections at x = 0.5 and one k-point, which can make like atoms differ, it has 35% on Zr1 (mostly d), 9% on Si6 (mostly p), 9% on Si5 (mostly p) and 9% on Si7 (mostly p), and 7% on the half of the atoms that is furthest from the defect.", "bonds_and_near_distances_that_change_most_Å_from_+2_to_+1": ["Si6–Si1 2.528 → 2.464", "Si5–Si2 2.527 → 2.464", "Si7–Si3 2.527 → 2.465", "Si4–Zr1 2.572 → 2.525", "Si10–Zr1 2.850 → 2.808", "Si9–Zr1 2.850 → 2.808"], "columns": "atom | place at x = 0, in Å from the defect's middle | move to x = 1, in Å | moments at x = 0 and 1, in μB", "nearest_atoms": ["Zr1 | 0.00 0.00 0.00 | -0.01 -0.01 0.01 | 0.68 0.94", "Si1 | -1.48 1.41 1.48 | 0.02 0.04 -0.02 | 0.06 0.10", "Si2 | -1.48 -1.48 -1.41 | 0.02 0.02 -0.04 | 0.06 0.10", "Si3 | 1.41 -1.48 1.48 | 0.04 0.02 -0.02 | 0.06 0.10", "Si4 | 1.49 1.49 -1.49 | -0.03 -0.03 0.03 | 0.09 0.10", "Si5 | 0.02 0.02 -2.78 | -0.02 -0.02 -0.02 | 0.07 0.13", "Si6 | 0.02 2.78 -0.02 | -0.02 0.02 0.02 | 0.07 0.13", "Si7 | 2.78 0.02 -0.02 | 0.02 -0.02 0.02 | 0.07 0.13", "Si8 | -0.01 -2.85 0.01 | 0.00 0.03 0.00 | 0.10 0.13", "Si9 | -2.85 -0.01 0.01 | 0.04 0.00 0.00 | 0.10 0.13", "Si10 | -0.01 -0.01 2.85 | 0.00 0.00 -0.03 | 0.10 0.13", "Si11 | 2.82 2.82 -2.82 | -0.04 -0.04 0.04 | 0.01 0.02"]}, "curves_in_HSE06": {"columns": "x | Q in u½Å | the cell's energy in eV above its own minimum, of Zr_i(+2) | of Zr_i(+1). Brackets mark a point that the curve leaves out, as one charge's electrons are changing their state there or before it, and a dash one that wasn't obtained.", "points": ["-6.52 | -5.99 | 2.590 | (3.024)", "-4.68 | -4.30 | 1.386 | (1.846)", "-2.97 | -2.73 | 0.582 | 0.981", "-1.38 | -1.27 | 0.132 | 0.385", "0.00 | 0.00 | 0.000 | 0.073", "0.25 | 0.23 | 0.005 | 0.042", "0.50 | 0.46 | 0.018 | 0.019", "0.75 | 0.69 | 0.042 | 0.005", "1.00 | 0.92 | 0.075 | 0.000", "2.36 | 2.17 | (0.184) | 0.154", "3.65 | 3.35 | – | 0.626", "4.86 | 4.47 | – | 1.426", "6.08 | 5.58 | – | 2.629"]}, "host_crystal": {"primitive_cell_Å": ["0.0000 2.7221 -2.7221", "-2.7221 -2.7221 0.0000", "0.0000 2.7221 2.7221"], "supercell_matrix": [[-3, -6, -3], [-3, 0, 3], [-3, 0, -3]], "nearest_image_Å": 16.3, "means_over_directions_in_HSE06": {"optical_permittivity": 11.22, "static_permittivity": 11.2}, "masses_of_one_band_and_valley_in_HSE06": {"electron": {"density_of_states": 0.32, "harmonic_mean": 0.26}, "hole": {"density_of_states": 0.57, "harmonic_mean": 0.22}}}, "notes_on_the_results": {"notes_with_values_in_HSE06_unless_they_name_another_method": ["Zr_i(+2) has parallel spins that are shared among several atoms, which a hybrid's single determinant may favour too much."]}, "run_times": ["HSE06 relaxation and search for lower electronic states in our DFT code, 3 runs (217 atoms): 37 to 68 s each on one H100.", "HSE06 in our DFT code: both charges' relaxations, the points of both curves, and the searches for lower electronic states (217 atoms): 385 s on one H100.", "HSE06 relaxation of the perfect supercell, and band edges in the primitive cell, in our DFT code (216 atoms): 23 s on one H200.", "HSE06 electron–phonon couplings with the band edges in our DFT code (217 atoms): 325 s on one H100.", "DD-r²SCAN in our DFT code: both charges' relaxations, the points of both curves, and the searches for lower electronic states (217 atoms): 445 s on one H100.", "DD-r²SCAN relaxation of the perfect supercell, and band edges in the primitive cell, in our DFT code (216 atoms): 19 s on one H200.", "HISS in our DFT code: both charges' relaxations, the points of both curves, and the searches for lower electronic states (217 atoms): 410 s on one H100.", "HISS relaxation of the perfect supercell, and band edges in the primitive cell, in our DFT code (216 atoms): 29 s on one H100.", "r²SCAN in our DFT code: both charges' relaxations, the points of both curves, and the searches for lower electronic states (217 atoms): 1,799 s on 32 vCPUs (AMD EPYC).", "r²SCAN relaxation of the perfect supercell, and band edges in the primitive cell, in our DFT code (216 atoms): 36 s on 32 vCPUs (AMD EPYC)."]}